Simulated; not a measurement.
{"formula": "La6Ni2Pd", "space_group": "Immm", "property": "plasma frequency and Fermi velocity", "method": {"name": "r²SCAN", "program": "The DFT code and BoltzTraP2 26.3.1", "known_error": "In our tests on 28 metals, its plasma frequencies missed the measured ones by 13% in the median and were mostly too high, most of all in the magnets Fe and FeSn, at 1.7 and 2.6 times the measured."}, "notes": ["BoltzTraP2 interpolated the bands from 3736 irreducible k-points. The sums over the Fermi surface are at 300 K, without spin–orbit coupling. The plasma frequency is Drude's, unscreened. All electrons are taken to have one mean free path λ, which isn't calculated. Correlations that make electrons heavier are left out."], "structure": {"cell": {"a": 9.354, "b": 10.275, "c": 10.492}, "sites": [["La", "8l", 0, 0.2932, 0.1971], ["La", "8m", 0.2209, 0, 0.1651], ["La", "8n", 0.3099, 0.3267, 0], ["Ni", "4g", 0, 0.1256, 0], ["Ni", "4i", 0, 0, 0.3589], ["Pd", "2b", 0, 0.5, 0.5], ["Pd", "2d", 0.5, 0, 0.5]], "relaxed_in": "r²SCAN", "starting_structure": "a calculated one from the Alexandria database"}, "values": {"plasma_frequency_eV": 1.72, "rms_fermi_velocity_1e5_m_per_s": 2.16, "resistivity_times_mean_free_path_1e-16_ohm_m2": 39.6, "lowest_plasma_frequency_eV": 1.48, "highest_plasma_frequency_eV": 1.83, "resistivity_times_mean_free_path_along_best_axis_1e-16_ohm_m2": 33.4, "resistivity_times_mean_free_path_along_worst_axis_1e-16_ohm_m2": 53.9}, "ground_state": {"method": "r²SCAN", "program": "dft", "energy_above_hull_meV_per_atom": 24, "magnetic_order": "none"}, "notes_on_the_results": {"notes": ["The plasma frequency is 1.83 eV along a, 1.82 along b and 1.48 along c, with a root mean square of 1.72. On their own k-mesh, these sums have 0.68 states per eV and atom at the Fermi level.", "The resistivity times λ is 33.4 × 10⁻¹⁶ Ω m² along a, 36.8 along b and 53.9 along c, with a harmonic mean of 39.6."]}, "run_times": {"this_property": ["r²SCAN single point with band energies, 16 runs (18 atoms, 96 k-points): from 16 s (bands at 38 k-points) to 3.0 min (bands at 747 k-points) on 16 vCPUs, summing to 25 min.", "BoltzTraP2, band interpolation and Boltzmann transport, 5 runs (18 atoms, 11 bands): from 4 s (38 irreducible k-points) to 13 s (1,245 irreducible k-points) on 4 vCPUs (AMD EPYC), summing to 30 s.", "BoltzTraP2, band interpolation and Boltzmann transport (18 atoms, 11 bands, 3,736 irreducible k-points): 45 s on 32 vCPUs (Intel Xeon).", "Together these used 7.0 vCPU-hours."]}}